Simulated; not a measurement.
{"formula": "CsVOF3", "space_group": "Pbam", "property": "Bader charges", "method": {"name": "r²SCAN+U (U = 1 eV on V), with Bader's analysis of the density", "program": "our DFT code", "known_error": "In our tests on over 100 crystals, our DFT code's and VASP's mean charges of an element differed by 0.01 e in the median, and by about 0.3 e at most, in perchlorates, where our DFT code's match a calculation with all the electrons."}, "notes": ["A Bader charge is not an oxidation state: in a salt it's usually smaller, and in an alloy it also counts how the atoms share the space.", "Our own script averages the atoms' charges, and gives any maximum of the density on a bond between two like atoms of a non-metal or metalloid to those atoms.", "The remaining notes are on the crystal's structure and ground state.", "In our tests on five chlorides and bromides, the gap in r²SCAN with a U was up to 1.5 eV too narrow. We have tested no fluoride, whose gap may be several eV too narrow.", "r²SCAN+U can choose the wrong magnetic order, or give one to a crystal that really has none.", "A U can give moments to a compound with one d electron that really has none, as it does the metal SrVO₃, and VO₂, whose ions really pair."], "structure": {"cell": {"a": 9.118, "b": 11.584, "c": 3.909}, "sites": [["Cs", "4g", 0.007, 0.1981, 0], ["V", "4h", 0.1777, 0.5317, 0.5], ["O", "4h", 0.165, 0.9703, 0.5], ["F", "4g", 0.1517, 0.5455, 0], ["F", "4h", 0.0451, 0.3999, 0.5], ["F", "4h", 0.2245, 0.6898, 0.5]], "relaxed_in": "r²SCAN+U (U = 1 eV on V)", "starting_structure": "a measured one from the Crystallography Open Database"}, "values": {"mean_charges_e": {"Cs": 0.93, "V": 2.24, "O": -0.89, "F": -0.76}, "mean_basin_volumes_Å3": {"Cs": 34.2, "V": 7.2, "O": 18.1, "F": 14.3}}, "ground_state": {"method": "r²SCAN+U", "program": "our DFT code", "energy_above_hull_meV_per_atom": 0, "magnetic_order": "antiferromagnetic"}, "run_times": {"this_property": ["Our DFT code, r²SCAN+U single point with Bader charges (48 atoms, 48 k-points, spin-polarised): 87 s on 16 vCPUs (AMD EPYC)."]}}